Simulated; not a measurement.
{"formula": "La2Fe2Ge2C", "space_group": "C2/m", "property": "magnetic ground state among collinear orders", "method": {"name": "r²SCAN", "program": "dft", "known_error": "On metals of V to Ni other than oxides and halides in our tests, it told rightly whether a magnet has a net moment or is an antiferromagnet in 82 of 96, made strong magnets' net moments 14% too large on average, and gave moments to 13 of 22 that have no magnetic order. Its competing phases and elements may have used any of our builds. Put on one zero, their energies agreed within 0.13 meV per atom in nine of ten, but about one magnetic run in fifty ended in another state."}, "notes": ["The moments are spins alone, and a site's is that within a sphere whose radius is about 0.4 of its atom's shortest bond.", "r²SCAN puts the magnetic metals Cr, Fe and Co too low in energy beside many of their compounds, so one that has been made can seem unstable, most of all where that element is among its competing phases.", "Plain r²SCAN's moments in the antiferromagnetic metals that we tested were about right where the measured ones are large, but 1 to 2 μB too high where those are about 2 μB or less. Plain r²SCAN also gives moments, small or large, to many metals that have no magnetic order."], "caution": "Some of these results are doubtful; see the notes after them.", "values": {"magnetic_order": "antiferromagnetic", "kind_of_order_is_decided_in_this_method": true, "net_moment_μB_per_formula_unit": 0.0, "site_moments_μB": {"Fe": [2.06, -2.06]}, "list_of_orders": [{"order": "the ground state's order (spins opposed in half of the Fe–Fe pairs at 3.18 Å, all at 3.64 Å and none at 5.71 Å)", "energy_meV_per_magnetic_atom": -310}, {"order": "spins opposed in half of the Fe–Fe pairs at 3.18 Å, all at 3.64 Å and all at 5.71 Å", "energy_meV_per_magnetic_atom": -284}, {"order": "spins opposed in all of the Fe–Fe pairs at 3.18 Å, all at 3.64 Å and all at 5.71 Å", "energy_meV_per_magnetic_atom": -254}, {"order": "spins opposed in none of the Fe–Fe pairs at 3.18 Å, all at 3.64 Å and all at 5.71 Å", "energy_meV_per_magnetic_atom": -192}, {"order": "parallel spins (1.1 μB on Fe)", "energy_meV_per_magnetic_atom": 0}]}, "structure": {"cell": {"a": 11.406, "b": 4.158, "c": 7.27, "beta": 129.23}, "sites": [["La", "4i", 0.4445, 0, 0.7059], ["Fe", "4i", 0.1886, 0, 0.087], ["Ge", "4i", 0.1782, 0, 0.737], ["C", "2a", 0, 0, 0]], "relaxed_in": "r²SCAN", "starting_structure": "a calculated one from the Alexandria database"}, "ground_state": {"method": "r²SCAN", "program": "dft", "energy_above_hull_meV_per_atom": 7}, "notes_on_the_results": {"notes": ["By their coarse meshes of k-points, the list's energies can be several meV off.", "Spins are opposed in half of the Fe–Fe pairs at 3.18 Å and in all at 3.64 Å. The spins form (110) layers 1.4 to 2.3 Å apart, two up and two down.", "This is the lowest state found from 29 collinear starts. The list's distances and energies, per Fe, are from rougher runs with fewer k-points, on one structure close to the final one. With the two compared states relaxed and with the full k-points, this state lies 246 meV per Fe below the state without moments. The list leaves out further states, from −187 up.", "In its magnetic order, a distortion strains the crystal by up to 0.5% and shifts atoms by up to 0.03 Å, which is averaged out in the structure that is given."]}}